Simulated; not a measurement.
{"formula": "Rh3B2", "space_group": "R-3c", "property": "relaxed structure and formation energy", "method": {"name": "r²SCAN", "program": "dft", "known_error": "On alloys and other crystals with few anions or none in our tests, it missed measured formation enthalpies by 0.05 eV per atom and volumes by 1.5% on average. Its competing phases and elements may have used any of our builds. Put on one zero, their energies agreed within 0.13 meV per atom in nine of ten, but about one magnetic run in fifty ended in another state."}, "notes": ["A learned potential took the relaxation's first steps, and DFT finished it. No distortion of lower symmetry was looked for, except any that an order of spins or orbitals brings, so the crystal may be unstable against one.", "The hull is built from a list of measured and predicted phases of these elements, in the same method. Most of those were relaxed by a learned potential and then loosely by DFT, which in a few left the potential's cell as it was.", "In our tests the cohesive energies of 22 transition metals missed by 0.4 eV per atom on average, and a compound carries its elements' errors in proportion.", "The states at the Fermi level are averaged over about 0.1 eV.", "The formation energy is relative to fcc Rh and α-rhombohedral B."], "structure": {"cell": {"a": 5.148, "c": 14.912}, "sites": [["Rh", "18e", 0.3216, 0, 0.25], ["B", "12c", 0, 0, 0.1592]], "relaxed_in": "r²SCAN", "before_relaxation": {"source": "a calculated one from the Alexandria database", "space_group": "R-3c", "cell": {"a": 5.151, "c": 15.202}, "sites": [["Rh", "18e", 0.3248, 0, 0.25], ["B", "12c", 0, 0, 0.1611]]}}, "values": {"formation_energy_eV_per_atom": -0.334, "energy_above_hull_meV_per_atom": 42, "cohesive_energy_eV_per_atom": 6.07, "band_gap_eV": 0.0, "states_at_fermi_level_per_eV_per_atom": 0.39, "unenhanced_sommerfeld_coefficient_mJ_per_K2_per_mol_of_atoms": 0.91, "density_g_per_cm3": 9.62, "volume_Å3_per_atom": 11.41, "magnetic_order": "none", "dimensions_of_bonding": 3, "is_polar": false, "nearest_neighbours_Å": {"Rh–B": 2.08}, "neighbours": {"Rh": "4 B (2 at 2.08 and 2 at 2.14 Å) and 12 Rh at 2.87 to 3.04 Å", "B": "6 Rh (3 at 2.08 and 3 at 2.14 Å)"}, "lowest_mixture_of_other_formulas": [{"formula": "Rh4B3", "space_group": "R-3m", "share_of_atoms": 0.7, "formation_energy_eV_per_atom": -0.401, "structure_is_from": "OQMD"}, {"formula": "Rh2B", "space_group": "P2_1/m", "share_of_atoms": 0.3, "formation_energy_eV_per_atom": -0.316, "structure_is_from": "our own calculations"}], "energy_above_that_mixture_meV_per_atom": 41}, "notes_on_the_results": {"notes": ["The crystal lies 42 meV per atom above another structure of this formula, one from our own calculations in space group P6_3/mmc. That structure has a formation energy of −0.376 eV per atom and 11.2 Å³ per atom, and is listed with 10 atoms in its primitive cell. On its own mesh of k-points, that structure's gap is zero in r²SCAN.", "The relaxed crystal is itself among the listed phases, one from Alexandria.", "No lower state came from starting with parallel spins."]}, "run_times": {"relaxation_and_ground_state": ["The learned potential PET-MAD, first guess at the structure, which DFT may not use (10 atoms): 11 s on 4 vCPUs (AMD EPYC).", "r²SCAN single point, 5 runs (10 atoms): from 4 s (320 k-points, light settings) to 9 s (320 k-points, spin-polarised, light settings) on 4 vCPUs (AMD EPYC), summing to 35 s.", "r²SCAN relaxation, 2 runs (10 atoms): 8 s (7×7×7 k-mesh, 8 steps) and 11 s (800 k-points, 6 steps) on 16 vCPUs (AMD EPYC).", "r²SCAN single point with band energies (10 atoms, 432 k-points, bands at 209 k-points): 8 s on 16 vCPUs (AMD EPYC).", "Together these used 10 vCPU-minutes."]}}